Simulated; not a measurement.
{"title": "A matched pair for the selective deposition of Ru: Ru(tmm)(CO)₃, with CF₃COOH as the inhibitor, on Ru(0001) and on SiOCH", "precursor": "Ru(tmm)(CO)₃ [tricarbonyl(trimethylenemethane)ruthenium]", "inhibitor": "CF₃COOH [trifluoroacetic acid]", "co-reactant": "H₂ [hydrogen]", "series": ["Selective deposition: Ru(tmm)(CO)₃ [tricarbonyl(trimethylenemethane)ruthenium], after each inhibitor, on two surfaces. The first is bare Ru(0001), and the second is methylated amorphous SiO₂ (a model of SiOCH), with 2.8 Si–CH₃ and 1.4 OH per nm²"], "method": "Plane-wave PAW DFT, on periodic slabs. Learned potentials quenched any glass and proposed the poses and paths, and r²SCAN+rVV10 refined the lowest, so it gives the structures, bond lengths and charges. The other functionals' energies are single points on those structures, with hybrids only where the slab has a gap. A lower pose or path may exist, and only a few sorts of first reaction were searched. On a layer those were up to three sorts at what is left of the surface, and one attack on the inhibitor.", "known_errors": "Such calculations failed our test of whether they predict a measured selectivity. A kinetic rule, which we fixed beforehand, turned their energies into a call of growth on one surface, on the other, or with no selectivity. It was right for 22 of 50 published cases (44%), where always saying “no selectivity” is right for 25. Of the 25 selective cases it got 6 and had 3 backwards, and it called 9 of the other 25 selective. Where all the functionals agreed it was right for 19 of 38. On 24 further cases it got 11, as does that same guess. This tests the slabs, the energies and that rule together, and says nothing of any one energy's accuracy. The simpler comparisons of rates that are given here weren't tested themselves, and neither they nor the methods' agreement should be read as a forecast of whether or where a film grows. Each surface is one small, ideal patch, which is taken to stay as it is. A rate is that of the most reactive site that was found, however scarce, so a face with few such sites can seem as reactive as one with many. Steps, grain boundaries, dirt, later reactions, the precursor's decomposition in the gas and the growth of nuclei are left out, so a ratio of first steps' rates isn't a film's selectivity. This method's transition states missed our check against measurements: r²SCAN+rVV10 put 18 of 19, mostly of small molecules on silicon and metals, lower against the gas than experiments do, and was off by 0.38 eV on average (76% of their mean size, or 3.7 decades in a rate at 250 °C), and rev-vdW-DF2 by 0.30 eV (59%). A second check judged r²SCAN+rVV10's mean errors by pass marks that we fixed beforehand. Its measurements are mostly of small molecules, and its desorptions mostly of weakly bound ones, near 200 K. The 55 free-energy barriers to desorption from metals were 22% off, mostly too high, which passes, but is no better than guessing one value for all (rev-vdW-DF2 was 30% off, mostly too low, and misses). Without Au and Ag r²SCAN+rVV10's error is 32%, which would miss. The 31 on bare oxides and graphite were 18% off, which passes (rev-vdW-DF2 was 29% off, and misses). The 20 prefactors of desorption were 1.5 decades off, mostly too high, which only just passes, but is no better than guessing one value for all. The 16 free-energy barriers to a first reaction on metals were 26% off, mostly too low, which misses (rev-vdW-DF2 was 26% off, mostly too low, and misses). The 14 free-energy barriers to a layer's decomposition on metals were 51% off, mostly too high, which misses, and is no better than guessing one value for all (rev-vdW-DF2 was 50% off, and misses). The worst was four times too high, in a perfect layer that left its fragments no free site, and 3 more layers gave no value. The 10 chances that a precursor reacts at a collision were 4.2 decades off, too high in 8, which misses, and is no better than guessing one value for all (rev-vdW-DF2 was 4.0 decades off, too high in 8, and misses). About half of those references are our estimates from the dose that saturates a face, whereas the calculation is for its best site. The 12 chances that H₂ or CH₄ reacts at a collision with a metal were 1.6 decades off, too high in 12, which passes (rev-vdW-DF2 was 1.0 decades off, too high in 10, and passes). The 43 full layers' densities were 27% off, which misses. On metals the outcome was right for 42 of 43 molecules that react on heating, and 18 of 27 that leave whole, which misses. Another 5 of its slowest cases hadn't ended. No rate was checked for a precursor of Mo, Ru or Hf, on a native oxide, or for any precursor on a layer. The SiOCH slab may not be in its lowest form. ", "definitions": "Energies are electronic ones, in eV, with no zero-point term. A binding energy, a top and a reaction energy count from the surface and the molecule apart, and are negative where they lie lower. A reaction's top is its highest saddle, or what stands in for one, and its products may lie higher still. Its barrier is that top above the whole molecule's bound state, as it's given. No barrier was searched between that state and the gas or a path's start, so the desorption barrier is taken as the binding's size. A reaction's values are those of the site where its path was followed, and its product may lie lower at another. A table of the fastest reaction's rates takes each method's own fastest at each temperature. But on a layer each reaction's way in from the gas was followed too, and gives the top where it's the harder step. A layer's loss counts from the intact layer, with any co-reactant apart. It's that of one of the better-held molecules, so a weaker one may go sooner, and the last ones later. A method that has no value for it is given r²SCAN+rVV10's in the fates. Those and the uptakes are a freshly dosed layer's, before any co-reactant. A star marks what is bound to the surface, and ·H a molecule or ligand that has taken up a hydrogen.", "rates": {"about": "Rates are by transition-state theory, from each named method's energies on r²SCAN+rVV10's structures, with a value for each temperature. The spread is the range of the methods' logarithms. rev-vdW-DF2 and optB88-vdW are close kin, so their agreement shows little. Gases are ideal, with their translation, rigid rotation, symmetry number and spin. Calculated vibrations are r²SCAN+rVV10's harmonic ones, of the whole molecule and of the surface's light atoms that it engages. A small imaginary one counts as real, and any under 50 cm⁻¹ is raised to that. Estimated vibrations come from a rule of ours, which turns a gas's rigid motions into soft vibrations and is fitted to calculated ones, so their prefactors are only typical ones. On 919 calculated states, most of them outside that fit, it misses the free energy's thermal part by 12% on average (about 13-fold in a rate at 280 °C), and by far more with bulky ligands, so it's shifted to match a like calculated state where there is one. For a bulky precursor that is bonded or reacting on an insulator's layer, that shift instead comes from fits of ours to how tightly its structure is held, made on about 4,000 calculated states. With each face left out in turn, they miss those states' thermal part by 5% on average (about threefold in a rate at 250 °C). They're less sure in the most crowded states, and at a top that is no saddle. On a conductor's layer the same fits are used, and are less sure, since they were made on insulators. They're corrected there by half of their mean miss on the clean face, for that precursor or else for others. Every site is taken to cover 0.2 nm², to match the calculated one, to ignore its neighbours and to trap each molecule that strikes it while it's empty. Desorption follows from that by detailed balance. “At once” marks a constant over kT/h, about 10¹³ s⁻¹, where this theory fails and no spread is given. A reaction's rate is how fast an unreacted site is converted for good, if that were its only reaction. A product can fall back until its by-product leaves, or until a further step uses it up, which is assumed to take a second. Only the time that a site spends unreacted is counted, so a rate can exceed that step's. A layer's group that leaves as a molecule counts as lost only once it's in the gas. An H atom that splits off an arriving molecule on a metal is assumed not to return. The rate includes the wait for a molecule, so it can't exceed the collisions, and methods that all reach that limit may still differ on the barrier. Tunnelling, other conformers and a weakly bound molecule's free gliding are left out, so the spread isn't the whole error. These are single steps on an ideal face, and not rates of growth.", "celsius": [150, 250, 350], "pressures_Pa": {"precursor": 10, "inhibitor": 100, "co-reactant": 100}}, "surfaces": {"Ru(0001)": {"is": "bare Ru(0001)", "work_function_eV": {"r²SCAN+rVV10": 5.15}}, "SiOCH": {"is": "methylated amorphous SiO₂ (a model of SiOCH), with 2.8 Si–CH₃ and 1.4 OH per nm²", "note": "This is one patch of 1.5 nm² of one glass, whose sites differ from each other and from other patches'. It has strained small rings, and hollows about 5 Å deep. Its methyls are all on top, where a real low-k film also has them inside, and often pores.", "slab's_band_edges_from_the_vacuum_eV": {"r²SCAN+rVV10": {"highest_filled": -7.73, "lowest_empty": -1.43}, "HSE06-D3(BJ)": {"highest_filled": -8.57, "lowest_empty": -1.24}}}}, "precursor_on_the_clean_surfaces": {"Ru(0001)": {"doubts": ["Some of these results are doubtful; see the notes after them."], "whole_molecule": {"held_by": "10 bonds between its C and the face's Ru, 3 bonds between its Ru and the face's Ru and 1 bond between its O and the face's Ru", "shortest_distances_Å": {"its C to the face's Ru": 2.0, "its Ru to the face's Ru": 2.66, "its O to the face's Ru": 2.19}, "its_most_stretched_bond": "Ru–C, by 61%", "bader_charge_of_the_bound_molecule_e": -1.39, "binding_energy_eV": {"r²SCAN+rVV10": -4.17, "rev-vdW-DF2": -3.54, "optB88-vdW": -3.2, "spread": "0.97 eV (23%)"}, "vibrations": "calculated", "desorption": {"log10_prefactor_per_second_at_250_C": 18.9, "log10_rate_constant_per_second": {"r²SCAN+rVV10": [-32.3, -22.5, -15.8], "rev-vdW-DF2": [-24.7, -16.3, -10.7], "optB88-vdW": [-20.7, -13.1, -8.0], "spread": [11.6, 9.4, 7.8]}}}, "fastest_reaction_by_r²SCAN+rVV10_at_250_C": {"equation": "Ru(tmm)(CO)₃ → C₇H₅O₃Ru* + H*, by C–H scission", "doubts": ["Its top is the highest structure on the lowest way through all that DFT's search calculated, and may be no true saddle.", "Some of these results are doubtful; see the notes after them."], "sort": "scission of one of its C–H bonds", "lengths_at_its_top_Å": {"C–H, parting": 1.57}, "bader_charge_of_the_gas's_atoms_at_its_end_e": -1.74, "reaction_energy_eV": {"r²SCAN+rVV10": -4.55, "rev-vdW-DF2": -3.88, "optB88-vdW": -3.49, "spread": "1.06 eV (23%)"}, "vibrations": "calculated", "log10_prefactor_per_second_at_250_C": 13.1, "notes_on_the_results": {"doubts": ["An approximate top stands in for its transition state, so its rate is rough."]}}, "other_reactions": [{"equation": "Ru(tmm)(CO)₃ → Ru(tmm)(CO)₂* + CO*", "doubts": ["Some of these results are doubtful; see the notes after them."], "r²SCAN+rVV10": {"reaction_energy_eV": -4.26}, "notes_on_the_results": {"doubts": ["At 250 °C its product mostly falls back.", "Its top has no imaginary vibration among the atoms that were moved, so it's very flat, or needs more of the face to move.", "Its reaction energy is that of a lower form of the product, to which no way was calculated."]}}], "notes_on_the_results": {"doubts": ["The bound molecule has a bond far longer than in the gas (Ru–C, by 61%), so it's only loosely called whole. Its binding, and the barriers that count from it, are those of a molecule that has already opened or partly come apart."]}}, "SiOCH": {"cell": "1.45 nm², 109 atoms before the gas, 1×1 k-points and 540 eV", "whole_molecule": {"held_by": "1 hydrogen bond between its O and the face's H", "shortest_distances_Å": {"its O to the face's H": 2.1}, "bader_charge_of_the_bound_molecule_e": 0.0, "binding_energy_eV": {"r²SCAN+rVV10": -0.62, "rev-vdW-DF2": -0.55, "optB88-vdW": -0.78, "HSE06-D3(BJ)": -0.7, "ωB97M-V": -0.64, "spread": "0.23 eV (37%)"}, "vibrations": "calculated", "desorption": {"log10_prefactor_per_second_at_250_C": 17.4, "log10_rate_constant_per_second": {"r²SCAN+rVV10": [11.4, 12.6, "at once"], "rev-vdW-DF2": [12.3, "at once", "at once"], "optB88-vdW": [9.5, 11.0, 12.0], "HSE06-D3(BJ)": [10.5, 11.8, 12.7], "ωB97M-V": [11.2, 12.4, "at once"], "spread": [2.8, null, null]}}}, "fastest_reaction_by_r²SCAN+rVV10_at_250_C": {"equation": "O–H* + Ru(tmm)(CO)₃ → O–Ru(CO)₃(tmm·H)*", "doubts": ["Some of these results are doubtful; see the notes after them."], "sort": "addition of the face's O–H to its tmm ligand and its Ru", "lengths_at_its_top_Å": {"O–H, parting": 0.99, "H–C, forming": 1.87, "Ru–O, forming": 2.7}, "bader_charge_of_the_gas's_atoms_at_its_end_e": 0.73, "reaction_energy_eV": {"r²SCAN+rVV10": -0.94, "rev-vdW-DF2": -0.77, "optB88-vdW": -1.09, "HSE06-D3(BJ)": -0.95, "ωB97M-V": -1.05, "spread": "0.32 eV (34%)"}, "vibrations": "calculated", "log10_prefactor_per_second_at_250_C": 13.0, "notes_on_the_results": {"doubts": ["By r²SCAN+rVV10 at 250 °C its product mostly falls back, so its rate rests on the assumed further step, and would be higher if that is quicker.", "Its saddle is very loose, or another motion's.", "Its reaction energy is that of a lower form of the product, to which no way was calculated."]}}, "other_reactions": [{"equation": "Ru(tmm)(CO)₃ → Ru(tmm)(CO)₂* + CO", "r²SCAN+rVV10": {"reaction_energy_with_the_by_product_in_the_gas_eV": 1.17}}]}}, "inhibitor_on_the_clean_surfaces": {"Ru(0001)": {"whole_molecule": {"held_by": "1 bond between its C and the face's Ru and 2 bonds between its O and the face's Ru", "shortest_distances_Å": {"its C to the face's Ru": 2.12, "its O to the face's Ru": 2.05}, "its_most_stretched_bond": "C–O, by 13%", "bader_charge_of_the_bound_molecule_e": -0.82, "binding_energy_eV": {"r²SCAN+rVV10": -1.41, "rev-vdW-DF2": -1.08, "optB88-vdW": -1.12, "spread": "0.33 eV (23%)"}, "vibrations": "calculated", "desorption": {"log10_prefactor_per_second_at_250_C": 18.3, "log10_rate_constant_per_second": {"r²SCAN+rVV10": [2.0, 5.2, 7.3], "rev-vdW-DF2": [6.0, 8.3, 9.9], "optB88-vdW": [5.5, 7.9, 9.6], "spread": [4.0, 3.1, 2.6]}}}, "fastest_reaction_by_r²SCAN+rVV10_at_250_C": {"equation": "CF₃COOH → O₂CCF₃* + H*", "doubts": ["Some of these results are doubtful; see the notes after them."], "sort": "scission of its O–H bond", "lengths_at_its_top_Å": {"O–H, parting": 1.38}, "bader_charge_of_the_gas's_atoms_at_its_end_e": -0.95, "vibrations": "calculated", "log10_prefactor_per_second_at_250_C": 14.3, "notes_on_the_results": {"doubts": ["Its reaction energy is that of a lower form of the product, to which no way was calculated."]}}}, "SiOCH": {"cell": "1.45 nm², 109 atoms before the gas, 1×1 k-points and 570 eV", "whole_molecule": {"held_by": "1 hydrogen bond between its H and the face's O and 1 hydrogen bond between its O and the face's H", "shortest_distances_Å": {"its H to the face's O": 1.76, "its O to the face's H": 1.83}, "bader_charge_of_the_bound_molecule_e": -0.02, "binding_energy_eV": {"r²SCAN+rVV10": -0.83, "rev-vdW-DF2": -0.76, "optB88-vdW": -0.88, "HSE06-D3(BJ)": -0.8, "ωB97M-V": -0.79, "spread": "0.12 eV (14%)"}, "vibrations": "calculated", "desorption": {"log10_prefactor_per_second_at_250_C": 17.5, "log10_rate_constant_per_second": {"r²SCAN+rVV10": [8.8, 10.4, 11.6], "rev-vdW-DF2": [9.6, 11.2, 12.2], "optB88-vdW": [8.2, 10.0, 11.2], "HSE06-D3(BJ)": [9.1, 10.7, 11.8], "ωB97M-V": [9.3, 10.9, 11.9], "spread": [1.4, 1.2, 1.0]}}}, "fastest_reaction_by_r²SCAN+rVV10_at_250_C": {"equation": "OH* + CF₃COOH → O₂CCF₃* + H₂O", "sort": "condensation of its O–H with the face's O–H group", "lengths_at_its_top_Å": {"O–H, parting": 1.94, "Si–O, parting": 2.3, "H–O, forming": 0.97, "Si–O, forming": 1.71}, "reaction_energy_with_the_by_product_in_the_gas_eV": {"r²SCAN+rVV10": -0.03, "rev-vdW-DF2": 0.03, "optB88-vdW": -0.07, "HSE06-D3(BJ)": -0.01, "ωB97M-V": -0.07, "spread": "0.10 eV"}, "desorption_barrier_of_the_by_product_eV": {"r²SCAN+rVV10": 0.4, "rev-vdW-DF2": 0.33, "optB88-vdW": 0.41, "HSE06-D3(BJ)": 0.32, "ωB97M-V": 0.37, "spread": "0.09 eV (22%)"}, "vibrations": "calculated", "log10_prefactor_per_second_at_250_C": 12.2}, "other_reactions": [{"equation": "CF₃COOH → O₂CCF₃* + H*, opening one of the face's Si–O bonds", "notes_on_the_results": {"doubts": ["At 250 °C its product mostly falls back."]}}, {"equation": "CF₃COOH → C₂HO₂F₃(CH₃)*, with what it took from the face in brackets"}]}}, "inhibitor_layers": {"Ru(0001)": {"form": "a layer of C₂O₂F₃ from CF₃COOH, held by O–Ru bonds (CF₃COOH → C₂O₂F₃* + ½ H₂)", "molecules_in_the_cell": 10, "molecules_per_nm2": 6.3, "height_Å": 4.9, "bonds_to_the_face": {"O–Ru": {"for_each_molecule": 2.0, "mean_Å": 2.09}}, "share_of_the_face_hidden_from_above": 0.99, "widest_opening_from_above_Å": 0.3, "widest_opening_with_one_missing_Å": 2.1, "energy_of_adding_the_first_eV": {"r²SCAN+rVV10": -1.59, "rev-vdW-DF2": -1.36, "optB88-vdW": -1.47, "spread": "0.23 eV (14%)"}, "loss_by_heat": {"equation": "C₂F₃O₂* → C₂F₃O* + O*", "doubts": ["An acid's layer on a metal may also decompose by C–F scission, which wasn't searched, and so may go far sooner than this.", "Some of these results are doubtful; see the notes after them."], "reaction_energy_eV": {"r²SCAN+rVV10": 0.89, "rev-vdW-DF2": 0.87, "optB88-vdW": 0.9, "spread": "0.03 eV (3%)"}, "vibrations": "calculated and estimated", "log10_rate_of_crossing_its_top_per_molecule_per_second": {"r²SCAN+rVV10": [-2.6, 0.4, 2.5], "rev-vdW-DF2": [-1.4, 1.4, 3.3], "optB88-vdW": [-2.1, 0.8, 2.8], "spread": [1.2, 1.0, 0.8]}, "notes_on_the_results": {"doubts": ["By r²SCAN+rVV10 at 250 °C its product mostly falls back, so its rate of crossing is an upper limit on its decomposing by this path.", "In C₂F₃O₂* → C₂F₃O* + O* nothing was followed to the gas. Its products lie where the path ended, which may be far above their lowest places. So the molecule may decompose nearly as fast as it crosses that top.", "The layer is crowded, in that its weakest molecule gains 0.7 eV less than a lone one in r²SCAN+rVV10. Any one molecule's loss can relieve that, so a fast loss may only thin the layer."]}}}, "SiOCH": {"form": "a layer of C₂O₂F₃ from CF₃COOH, held by O–Si bonds, in place of some of the face's OH (CF₃COOH + OH* → C₂O₂F₃* + H₂O)", "doubts": ["Some of these results are doubtful; see the notes after them."], "molecules_in_the_cell": 1, "molecules_per_nm2": 0.7, "height_Å": 2.3, "bonds_to_the_face": {"O–Si": {"for_each_molecule": 1.0, "mean_Å": 1.68}}, "share_of_the_face_hidden_from_above": 0.14, "widest_opening_from_above_Å": 12.0, "face's_protons_left_in_the_cell": {"O–H": 1}, "energy_of_adding_the_first_eV": {"r²SCAN+rVV10": -0.03, "rev-vdW-DF2": 0.03, "optB88-vdW": -0.07, "HSE06-D3(BJ)": -0.01, "ωB97M-V": -0.07, "spread": "0.10 eV"}, "loss_by_H₂": {"equation": "C₂F₃O₂* + H₂ → CF₃COOH + H*", "reaction_energy_with_the_by_product_in_the_gas_eV": {"r²SCAN+rVV10": 1.11, "rev-vdW-DF2": 0.95, "optB88-vdW": 1.11, "HSE06-D3(BJ)": 0.96, "ωB97M-V": 1.09, "spread": "0.16 eV (14%)"}, "vibrations": "calculated", "log10_rate_per_molecule_per_second": {"r²SCAN+rVV10": [-18.4, -14.3, -11.5], "rev-vdW-DF2": [-17.7, -13.7, -11.0], "optB88-vdW": [-18.4, -14.3, -11.5], "HSE06-D3(BJ)": [-18.4, -14.3, -11.6], "ωB97M-V": [-20.7, -16.2, -13.1], "spread": [3.0, 2.5, 2.1]}}, "notes_on_the_results": {"doubts": ["By r²SCAN+rVV10 this form wouldn't be taken up in 100 s at 100 Pa and then stay for a second, between 100 and 300 °C, so the layer may not form.", "The layer that we call full hides 14% of the face, not counting the face's own groups, and has an opening 12.0 Å wide. Molecules in another form might fill that."]}}}, "precursor_on_a_full_layer": {"Ru(0001)": {"note": "These take the layer as given, though r²SCAN+rVV10 doesn't show it to stay at 250 or 350 °C.", "cell": "1.57 nm², with 170 atoms in the slab and its layer, 2×2 k-points and a cutoff of 570 eV", "whole_molecule": {"held_by": "no bond or hydrogen bond, going by distances", "shortest_distances_Å": {"its C to an inhibitor's F": 3.08}, "height_of_its_Ru_above_the_undisturbed_layer's_highest_heavy_atom_Å": 4.2, "bader_charge_of_the_bound_molecule_e": 0.03, "binding_energy_eV": {"r²SCAN+rVV10": -0.36, "rev-vdW-DF2": -0.27, "optB88-vdW": -0.45, "spread": "0.18 eV (50%)"}, "vibrations": "estimated", "desorption": {"log10_rate_constant_per_second": {"r²SCAN+rVV10": ["at once", "at once", "at once"], "rev-vdW-DF2": ["at once", "at once", "at once"], "optB88-vdW": ["at once", "at once", "at once"]}}}, "fastest_reaction_by_r²SCAN+rVV10_at_250_C": {"equation": "[C₂F₃O₂]* + Ru(tmm)(CO)₃ → [C₂F₃O₂]Ru(tmm)(CO)₂* + CO, where the inhibitor's group is in square brackets", "doubts": ["Its way in between the inhibitors wasn't followed all the way from the gas, and may have a higher point."], "sort": "an attack at a lone pair of the inhibitor's O", "lengths_at_its_top_Å": {"Ru–C, parting": 2.97, "Ru–O, forming": 2.3}, "reaction_energy_with_the_by_product_in_the_gas_eV": {"r²SCAN+rVV10": 2.38, "rev-vdW-DF2": 2.59, "optB88-vdW": 2.23, "spread": "0.36 eV (15%)"}, "desorption_barrier_of_the_by_product_eV": {"r²SCAN+rVV10": 0.14, "rev-vdW-DF2": 0.11, "optB88-vdW": 0.18, "spread": "0.07 eV (50%)"}, "vibrations": "estimated", "log10_prefactor_per_second_at_250_C": 12.9}}, "SiOCH": "It wasn't calculated, since this layer isn't shown to stay at any of these temperatures, by any of the methods."}, "precursor_on_a_layer_with_one_molecule_missing": {"Ru(0001)": {"note": "These take the layer as given, though r²SCAN+rVV10 doesn't show it to stay at 250 or 350 °C.", "cell": "1.57 nm², with 163 atoms in the slab and its layer, 2×2 k-points and a cutoff of 570 eV", "not_searched": ["The products of scission of its Ru–CO bond didn't keep their bonds as DFT relaxed them."], "whole_molecule": {"held_by": "no bond or hydrogen bond, going by distances", "shortest_distances_Å": {"its C to an inhibitor's F": 2.99}, "height_of_its_Ru_above_the_undisturbed_layer's_highest_heavy_atom_Å": 3.8, "bader_charge_of_the_bound_molecule_e": 0.03, "binding_energy_eV": {"r²SCAN+rVV10": -0.35, "rev-vdW-DF2": -0.25, "optB88-vdW": -0.44, "spread": "0.19 eV (54%)"}, "vibrations": "estimated", "desorption": {"log10_rate_constant_per_second": {"r²SCAN+rVV10": ["at once", "at once", "at once"], "rev-vdW-DF2": ["at once", "at once", "at once"], "optB88-vdW": ["at once", "at once", "at once"]}}}, "other_reactions": [{"equation": "[C₂F₃O₂]* + Ru(tmm)(CO)₃ → [C₂F₃O₂]Ru(tmm)(CO)₂* + CO, where the inhibitor's group is in square brackets", "doubts": ["Its way in between the inhibitors wasn't followed all the way from the gas, and may have a higher point.", "Some of these results are doubtful; see the notes after them."], "r²SCAN+rVV10": {"reaction_energy_with_the_by_product_in_the_gas_eV": 2.28}, "notes_on_the_results": {"doubts": ["Its saddle wasn't followed down to the reactants and the products."]}}]}, "SiOCH": "It wasn't calculated, since this layer isn't shown to stay at any of these temperatures, by any of the methods."}, "comparison": {"about": "These are calculated steps on ideal slabs, and no forecast of whether or where a film grows, even where the methods agree. A rule that we built on such steps called 22 of 50 published cases of selective deposition rightly (44%), where always saying “no selectivity” gets 25. What follows comes from the same states as the rates above. The precursor's uptake is how often an empty site gains it for at least a second. Where the bound molecule stays that long, every collision is assumed to count, less any that a calculated saddle before that state turns back. Otherwise it's the collisions times the chance of its likeliest reaction that leaves its central atom there. It has a range where a product can fall back or carry that atom off, or where the whole molecule, if it ignored its neighbours, would fill most sites but leaves within a second, as the further step that uses that state up takes a second or no time. Where r²SCAN+rVV10 has a by-product leave within that second, its calculated exit is the further step, and gives no range. By our own criterion the inhibitor stays where a lone molecule takes the layer's form within 100 s at 100 Pa, and then can't return to the gas within a second. A form that loses an H to a metal, or an acidic one to a bare metallic nitride's N or a metal's adsorbed O (whose hop to the metal is assumed), stays instead unless it's over 0.2 eV uphill in free energy, with that H adsorbed or gone as H₂ at 0.1 Pa, and always where we lack the H's energy. The layer is then taken to be complete, unless heat removes one of its molecules, or takes one over the top of a scission on a metal (other than a β hydrogen's), within a second, which may only thin it, and the precursor then has no rate. Nor has it where a form that wouldn't last crosses such a top, or loses one of two fragments other than H, sooner than it returns to the gas. Otherwise, where no form stays the surface is taken to be clean, though a few molecules may still break there, and where only another form does, whose layer wasn't calculated, the precursor has no rate. A layer is full by our own cut-off on what a further molecule gains, and a missing molecule's site is as it was before the inhibitor came. Further bonds, cross-links and reactions of a molecule's leftover ligands are left out, and only a few sorts of loss were searched. A form that has given off a by-product is assumed not to return, though on a hydroxylated oxide it might, by taking a neighbouring OH's proton.", "the_inhibitor's_fate": {"Ru(0001)": {"note": "These leave out a possible way of decomposing, which wasn't searched.", "r²SCAN+rVV10": ["stays", "thins or decomposes", "thins or decomposes"], "rev-vdW-DF2": ["stays but may not fill its layer", "thins or decomposes", "thins or decomposes"], "optB88-vdW": ["stays", "thins or decomposes", "thins or decomposes"]}, "SiOCH": {"r²SCAN+rVV10": ["reacts too slowly to stay", "reacts too slowly to stay", "reacts too slowly to stay"], "rev-vdW-DF2": ["reacts too slowly to stay", "reacts too slowly to stay", "reacts too slowly to stay"], "optB88-vdW": ["reacts too slowly to stay", "reacts too slowly to stay", "reacts too slowly to stay"], "HSE06-D3(BJ)": ["reacts too slowly to stay", "reacts too slowly to stay", "reacts too slowly to stay"], "ωB97M-V": ["reacts too slowly to stay", "reacts too slowly to stay", "reacts too slowly to stay"]}}, "log10_of_the_precursor's_uptake_on_Ru(0001)_over_that_on_SiOCH": {"without the inhibitor": {"r²SCAN+rVV10": [11.0, 10.3, "8.9 to 11.4"], "rev-vdW-DF2": [11.2, "9.9 to 11.8", "9.0 to 12.7"], "optB88-vdW": [8.2, "7.5 to 8.8", "7.0 to 10.2"], "spread": [3.0, 3.0, 2.5]}}, "at_250_C": {"the inhibitor": "By r²SCAN+rVV10, on Ru(0001) the inhibitor thins or decomposes, and on SiOCH it reacts too slowly to stay. On Ru(0001) heat breaks up a better-held molecule of the layer in very roughly 10^0 s (C₂F₃O₂* → C₂F₃O* + O*, +0.9 eV), though its fragments may rejoin. What that leaves can differ from the calculated gap. On SiOCH the inhibitor would react in about 10^2.8 s, so a longer dose or a slightly lower barrier would leave some of it.", "without the inhibitor": "By r²SCAN+rVV10, on Ru(0001) the precursor binds by 4.2 eV and stays, and is assumed to be taken up at every collision, which is an upper limit, as any barrier on its way in is left out. On Ru(0001) its bound state already has a bond far longer than in the gas, and so is partly reacted. On SiOCH the precursor is taken up by reacting (O–H* + Ru(tmm)(CO)₃ → O–Ru(CO)₃(tmm·H)*), at about 10^-6 s⁻¹. On SiOCH that reaction may have an easier way than the one that is given, so the rate may be too low. Its calculated uptake is at least tenfold faster on Ru(0001) by all 3 methods."}}, "run_times": {"about": "Measured hours of all the calculations that this pair draws on, most of which other records share. A card is a GPU.", "programs": ["dft", "dft", "PET-MAD-S 1.6.0", "dft-python", "simple-dftd3 1.7"], "r²SCAN+rVV10": {"core_hours": 1758.88}, "rev-vdW-DF2": {"core_hours": 363.84}, "optB88-vdW": {"core_hours": 317.96}, "HSE06-D3(BJ)": {"core_hours": 8.46, "card_hours": 0.13}, "ωB97M-V": {"core_hours": 16.18, "card_hours": 0.27}, "searches, and other runs": {"core_hours": 860.44, "card_hours": 0.23}}}